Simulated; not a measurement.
{"material": "NbPt₂ on AlP(001)", "family": "metallic compounds on III–V and II–VI semiconductors", "design": {"semiconductor": "AlP", "face": "(001)", "contact": "NbPt2"}, "name": "NbPt₂ on AlP(001)", "semiconductor": "AlP", "semiconductor_face": "(001)", "contact": "NbPt2", "contact_structure": "relaxed from COD 1523673", "contact_space_group": "Immm", "spin": "none, so any magnetic order is left out", "terminating_element": null, "segregated_element": null, "method": "Periodic cells of alternating semiconductor and contact, each with two interfaces and its own orientation of the contact, which takes the strain. The learned potential PET-MAD chose each cell's endings and arrangement. Our DFT code then relaxed all but the semiconductor's middle in r²SCAN (PAW, 480 eV). A barrier joins r²SCAN's Fermi level to the bulk's HSE06 band edges through the electrostatic potential in that middle, with spin–orbit coupling in the valence edge. It and the interface energy are means of the cell's two interfaces. The interface energy is against the bulk semiconductor and the strained contact, whose strain energy is the learned potential's, at the chemical potentials given, and against the pure element for any added atoms. A relaxation has settled once its forces are under 0.12 eV/Å and the next step promises under 0.03 eV, or once they are under 0.35 eV/Å and two steps have gained under 0.03 eV.", "check_against_measurements": {"summary": "This method failed its comparison with measurements on such contacts. Against 47 published barriers of cleanly laid contacts on III–V crystals, nearly all pure metals and two on an antimony-covered face, it was 0.30 eV off (root mean square), and 0.19 eV too low on average. The difference between two contacts on one crystal was 0.22 eV off, which is worse than the 0.17 eV of predicting none, though the difference between two semiconductors under one metal did beat that. These compounds, the ordered alloys and interface energies are unchecked. So these values are this method's, and aren't known to be a real contact's.", "properties": {}}, "notes": ["every interface is clean and at 0 K; the search lets the outer 3 to 4 Å of each crystal mix, which for a reactive metal can take up most or all of the contact, as that may be only 11 Å thick", "the search is short and can miss the lowest arrangement, and the barriers have no image lowering or band bending", "the k-mesh is shifted to leave out the zone's centre, so states at a band's very edge aren't sampled; a negative barrier means that the Fermi level lies in the band, and its size is rough", "VASP supplied the band edges' small steps from the k-mesh to the true extrema, and the spin–orbit shift"], "caution": "Some of these results are doubtful; see the notes after them.", "electron_barrier_eV": 0.86, "hole_barrier_eV": 1.4, "hse06_band_gap_eV": 2.26, "interface_energy_J_per_m2": 0.97, "values_are": "means over the cells", "cells_without_a_result": 0, "barrier_standard_error_eV": 0.11, "barrier_standard_error_is": "from the difference between a cell's two interfaces", "chemical_potentials_against_the_elements_eV": {"Al": -0.75, "P": -0.75, "Nb": -1.16, "Pt": -0.58}, "cells": [{"contact_face": "(001)", "contact_strains_percent": [3.4, -2.5], "area_angstrom2": 89.8, "formula": "Al55Nb24P48Pt65", "electron_barrier_eV": 0.84, "hole_barrier_eV": 1.41, "interface_energy_J_per_m2": 0.79, "rough_electron_barriers_at_the_semiconductors_upper_and_lower_faces_from_the_field_in_its_middle_eV": [0.67, 1.01], "k_mesh": [4, 2, 1], "largest_force_eV_per_angstrom": 0.073, "relaxation_settled": true, "thickest_mixed_layer_angstrom": 2.2, "contact_atoms": 89, "contact_atoms_over_3.6_angstrom_from_the_semiconductors": 55, "structure_from_the_learned_potential": {"lattice_angstrom": [[7.738, 0.0, 0.0], [0.0, 11.608, 0.0], [3.268, -2.522, 38.5]], "species": ["Nb", "Nb", "Nb", "Nb", "Nb", "Nb", "Nb", "Nb", "Pt", "Pt", "Pt", "Pt", "Pt", "Pt", "Pt", "Pt", "Pt", "Al", "Pt", "Pt", "Pt", "Pt", "Pt", "Al", "Pt", "Al", "Al", "Al", "Al", "P", "P", "P", "P", "Pt", "P", "P", "Al", "Al", "Al", "Al", "Al", "Al", "P", "P", "P", "P", "P", "P", "Al", "Al", "Al", "Al", "Al", "Al", "P", "P", "P", "P", "P", "P", "Al", "Al", "Al", "Al", "Al", "Al", "P", "P", "P", "P", "P", "P", "Al", "Al", "Al", "Al", "Al", "Al", "P", "P", "P", "P", "P", "P", "Al", "Al", "Al", "Al", "Al", "Al", "P", "P", "P", "P", "P", "P", "Al", "Al", "Al", "Al", "Al", "Al", "P", "P", "P", "P", "P", "P", "Al", "Al", "Al", "Al", "Al", "Al", "P", "P", "P", "P", "P", "P", "Pt", "Al", "Al", "Al", "Al", "Al", "Al", "Al", "Pt", "Pt", "Pt", "Pt", "Pt", "Pt", "Pt", "Pt", "Pt", "Pt", "Pt", "Pt", "Pt", "Pt", "Pt", "Pt", "Nb", "Nb", "Nb", "Nb", "Nb", "Nb", "Nb", "Nb", "Pt", "Pt", "Pt", "Pt", "Pt", "Pt", "Pt", "Pt", "Pt", "Pt", "Pt", "Pt", "Pt", "Pt", "Pt", "Pt", "Nb", "Nb", "Nb", "Nb", "Nb", "Nb", "Nb", "Nb", "Pt", "Pt", "Pt", "Pt", "Pt", "Pt", "Pt", "Pt", "Pt", "Pt", "Pt", "Pt", "Pt", "Pt", "Pt", "Pt"], "cartesian_positions_angstrom": [[6.835, 11.62, -15.596], [6.839, 8.672, -15.498], [6.837, 2.964, -15.499], [2.98, 5.817, -15.466], [2.964, 11.626, -15.49], [2.986, 2.875, -15.468], [2.985, 8.762, -15.47], [6.856, 5.82, -15.437], [1.097, 4.336, -14.091], [4.908, 4.346, -14.085], [1.098, 7.304, -14.091], [4.909, 7.286, -14.086], [0.975, 10.214, -14.076], [0.968, 1.424, -14.08], [4.967, 1.394, -14.058], [4.959, 10.231, -14.07], [6.811, 2.916, -12.548], [6.851, -0.001, -12.586], [6.807, 8.735, -12.546], [2.924, 8.939, -12.505], [2.918, 2.689, -12.51], [2.961, 5.82, -12.433], [6.795, 5.824, -12.418], [1.993, 11.636, -12.21], [4.366, 11.596, -11.677], [1.069, 4.149, -11.593], [1.062, 7.488, -11.594], [4.802, 4.045, -11.575], [4.808, 7.57, -11.575], [7.65, 9.344, -10.376], [7.649, 2.286, -10.387], [3.878, 1.907, -10.41], [3.875, 9.693, -10.394], [0.336, 11.62, -10.388], [0.116, 5.814, -10.155], [3.988, 5.805, -10.154], [1.92, 1.905, -9.046], [1.918, 9.705, -9.033], [5.787, 9.592, -8.943], [5.788, 2.015, -8.956], [5.913, 5.805, -8.777], [2.039, 5.806, -8.778], [5.792, 11.61, -7.626], [1.89, 0.004, -7.577], [1.953, 3.805, -7.539], [1.955, 7.803, -7.532], [5.804, 3.856, -7.47], [5.807, 7.75, -7.464], [3.866, 0.001, -6.196], [3.859, 3.862, -6.139], [3.861, 7.746, -6.135], [-0.035, 0.001, -6.18], [0.026, 3.857, -6.149], [0.028, 7.75, -6.145], [3.869, 1.935, -4.788], [3.869, 5.804, -4.788], [3.869, 9.673, -4.788], [0.0, 1.935, -4.788], [0.0, 5.804, -4.788], [0.0, 9.673, -4.788], [5.804, 9.673, -3.42], [5.804, 1.935, -3.42], [5.804, 5.804, -3.42], [1.935, 9.673, -3.42], [1.935, 1.935, -3.42], [1.935, 5.804, -3.42], [5.804, 11.608, -2.052], [5.804, 3.869, -2.052], [5.804, 7.738, -2.052], [1.935, 11.608, -2.052], [1.935, 3.869, -2.052], [1.935, 7.738, -2.052], [0.0, 7.738, -0.684], [0.0, 0.0, -0.684], [0.0, 3.869, -0.684], [3.869, 7.738, -0.684], [3.869, 0.0, -0.684], [3.869, 3.869, -0.684], [0.0, 9.673, 0.684], [0.0, 1.935, 0.684], [0.0, 5.804, 0.684], [3.869, 9.673, 0.684], [3.869, 1.935, 0.684], [3.869, 5.804, 0.684], [1.935, 5.804, 2.052], [1.935, 9.673, 2.052], [1.935, 1.935, 2.052], [5.804, 5.804, 2.052], [5.804, 9.673, 2.052], [5.804, 1.935, 2.052], [1.935, 7.738, 3.42], [1.935, 11.608, 3.42], [1.935, 3.869, 3.42], [5.804, 7.738, 3.42], [5.804, 11.608, 3.42], [5.804, 3.869, 3.42], [3.869, 3.869, 4.788], [3.869, 7.738, 4.788], [3.869, 0.0, 4.788], [7.738, 3.869, 4.788], [7.738, 7.738, 4.788], [7.738, 0.0, 4.788], [3.96, 5.784, 6.174], [3.92, 9.695, 6.174], [3.722, 1.93, 6.154], [7.828, 5.784, 6.175], [7.794, 9.694, 6.174], [7.581, 1.93, 6.159], [1.754, 1.937, 7.505], [5.618, 1.936, 7.526], [5.867, 9.713, 7.54], [2.041, 5.781, 7.547], [1.996, 9.7, 7.549], [5.91, 5.777, 7.555], [2.207, 7.741, 8.871], [6.054, 7.756, 8.838], [1.839, 3.814, 8.95], [5.677, 3.82, 8.975], [1.763, 0.055, 8.972], [5.597, 0.045, 8.99], [4.17, 7.678, 10.184], [4.226, 5.023, 10.484], [0.325, 7.657, 10.393], [0.364, 4.796, 10.53], [4.364, 1.84, 10.48], [4.248, 10.32, 10.523], [0.5, 1.844, 10.535], [0.386, 10.532, 10.564], [2.473, 3.33, 11.279], [6.294, 3.308, 11.308], [6.299, 0.395, 11.339], [6.281, 9.087, 11.509], [2.474, 0.38, 11.318], [6.269, 6.229, 11.526], [2.252, 9.098, 11.564], [2.258, 6.23, 11.562], [4.319, 4.734, 13.056], [4.314, 1.861, 13.046], [4.32, 7.663, 13.076], [0.463, 1.859, 13.057], [0.448, 4.729, 13.085], [4.325, 10.586, 13.072], [0.441, 10.59, 13.102], [0.421, 7.661, 13.137], [2.376, 9.111, 14.463], [2.378, 0.407, 14.454], [2.377, 6.205, 14.46], [2.377, 3.302, 14.452], [6.24, 3.294, 14.45], [6.236, 6.186, 14.465], [6.241, 0.427, 14.454], [6.235, 9.118, 14.466], [0.444, 1.857, 15.861], [4.306, 1.856, 15.858], [0.442, 4.754, 15.866], [4.308, 4.753, 15.857], [0.438, 7.656, 15.88], [4.315, 7.657, 15.864], [0.437, 10.563, 15.871], [4.312, 10.563, 15.862], [6.242, 3.303, 17.336], [2.376, 3.304, 17.341], [6.242, 6.202, 17.342], [2.378, 6.205, 17.341], [6.242, 9.11, 17.35], [2.377, 9.109, 17.339], [6.243, 0.408, 17.338], [2.375, 0.405, 17.337], [4.309, 4.747, 18.742], [0.442, 4.747, 18.741], [4.312, 7.651, 18.737], [0.438, 7.649, 18.737], [4.311, 10.562, 18.736], [0.438, 10.562, 18.735], [4.309, 1.852, 18.742], [0.442, 1.855, 18.741], [6.246, 3.3, 20.14], [2.379, 3.301, 20.153], [6.246, 6.196, 20.139], [2.375, 6.197, 20.14], [6.245, 9.106, 20.157], [2.373, 9.105, 20.132], [6.247, 0.405, 20.139], [2.374, 0.405, 20.139], [4.322, 4.752, 21.628], [0.433, 4.747, 21.627], [4.309, 7.642, 21.618], [0.434, 7.639, 21.621], [4.308, 10.567, 21.617], [0.435, 10.57, 21.625], [4.321, 1.847, 21.628], [0.434, 1.853, 21.628]]}, "structure_relaxed_in_r2scan": {"lattice_angstrom": [[7.738, 0.0, 0.0], [0.0, 11.608, 0.0], [3.269, -2.518, 38.448]], "species": ["Nb", "Nb", "Nb", "Nb", "Nb", "Nb", "Nb", "Nb", "Pt", "Pt", "Pt", "Pt", "Pt", "Pt", "Pt", "Pt", "Pt", "Al", "Pt", "Pt", "Pt", "Pt", "Pt", "Al", "Pt", "Al", "Al", "Al", "Al", "P", "P", "P", "P", "Pt", "P", "P", "Al", "Al", "Al", "Al", "Al", "Al", "P", "P", "P", "P", "P", "P", "Al", "Al", "Al", "Al", "Al", "Al", "P", "P", "P", "P", "P", "P", "Al", "Al", "Al", "Al", "Al", "Al", "P", "P", "P", "P", "P", "P", "Al", "Al", "Al", "Al", "Al", "Al", "P", "P", "P", "P", "P", "P", "Al", "Al", "Al", "Al", "Al", "Al", "P", "P", "P", "P", "P", "P", "Al", "Al", "Al", "Al", "Al", "Al", "P", "P", "P", "P", "P", "P", "Al", "Al", "Al", "Al", "Al", "Al", "P", "P", "P", "P", "P", "P", "Pt", "Al", "Al", "Al", "Al", "Al", "Al", "Al", "Pt", "Pt", "Pt", "Pt", "Pt", "Pt", "Pt", "Pt", "Pt", "Pt", "Pt", "Pt", "Pt", "Pt", "Pt", "Pt", "Nb", "Nb", "Nb", "Nb", "Nb", "Nb", "Nb", "Nb", "Pt", "Pt", "Pt", "Pt", "Pt", "Pt", "Pt", "Pt", "Pt", "Pt", "Pt", "Pt", "Pt", "Pt", "Pt", "Pt", "Nb", "Nb", "Nb", "Nb", "Nb", "Nb", "Nb", "Nb", "Pt", "Pt", "Pt", "Pt", "Pt", "Pt", "Pt", "Pt", "Pt", "Pt", "Pt", "Pt", "Pt", "Pt", "Pt", "Pt"], "cartesian_positions_angstrom": [[6.826, 11.62, -15.603], [6.827, 8.625, -15.478], [6.824, 3.011, -15.476], [2.978, 5.816, -15.465], [2.965, 11.623, -15.494], [2.977, 2.846, -15.45], [2.976, 8.791, -15.452], [6.844, 5.818, -15.432], [1.106, 4.343, -14.096], [4.876, 4.345, -14.097], [1.108, 7.296, -14.096], [4.876, 7.29, -14.099], [0.967, 10.205, -14.105], [0.962, 1.428, -14.104], [5.0, 1.392, -14.067], [4.999, 10.234, -14.073], [6.833, 2.89, -12.564], [6.834, 0.016, -12.626], [6.833, 8.748, -12.561], [2.932, 8.988, -12.527], [2.931, 2.637, -12.526], [2.979, 5.817, -12.483], [6.813, 5.818, -12.527], [1.941, 11.624, -12.247], [4.311, 11.604, -11.71], [1.072, 4.106, -11.603], [1.068, 7.52, -11.602], [4.811, 4.018, -11.603], [4.816, 7.604, -11.602], [7.627, 9.342, -10.345], [7.622, 2.28, -10.353], [3.844, 1.89, -10.394], [3.845, 9.718, -10.388], [0.312, 11.616, -10.416], [0.176, 5.811, -10.191], [4.024, 5.809, -10.187], [1.891, 1.914, -9.033], [1.893, 9.697, -9.025], [5.757, 9.609, -8.93], [5.754, 2.004, -8.935], [5.953, 5.807, -8.812], [2.078, 5.806, -8.782], [5.771, 11.611, -7.604], [1.879, 0.003, -7.574], [1.971, 3.812, -7.537], [1.972, 7.797, -7.533], [5.812, 3.868, -7.482], [5.812, 7.742, -7.48], [3.844, 0.001, -6.194], [3.871, 3.867, -6.142], [3.872, 7.741, -6.14], [-0.04, 0.001, -6.184], [0.034, 3.86, -6.158], [0.034, 7.748, -6.156], [3.869, 1.935, -4.788], [3.869, 5.804, -4.788], [3.869, 9.673, -4.788], [0.0, 1.935, -4.788], [0.0, 5.804, -4.788], [0.0, 9.673, -4.788], [5.804, 9.673, -3.42], [5.804, 1.935, -3.42], [5.804, 5.804, -3.42], [1.935, 9.673, -3.42], [1.935, 1.935, -3.42], [1.935, 5.804, -3.42], [5.804, 11.608, -2.052], [5.804, 3.869, -2.052], [5.804, 7.738, -2.052], [1.935, 11.608, -2.052], [1.935, 3.869, -2.052], [1.935, 7.738, -2.052], [0.0, 7.738, -0.684], [0.0, 0.0, -0.684], [0.0, 3.869, -0.684], [3.869, 7.738, -0.684], [3.869, 0.0, -0.684], [3.869, 3.869, -0.684], [0.0, 9.673, 0.684], [0.0, 1.935, 0.684], [0.0, 5.804, 0.684], [3.869, 9.673, 0.684], [3.869, 1.935, 0.684], [3.869, 5.804, 0.684], [1.935, 5.804, 2.052], [1.935, 9.673, 2.052], [1.935, 1.935, 2.052], [5.804, 5.804, 2.052], [5.804, 9.673, 2.052], [5.804, 1.935, 2.052], [1.935, 7.738, 3.42], [1.935, 11.608, 3.42], [1.935, 3.869, 3.42], [5.804, 7.738, 3.42], [5.804, 11.608, 3.42], [5.804, 3.869, 3.42], [3.869, 3.869, 4.788], [3.869, 7.738, 4.788], [3.869, 0.0, 4.788], [7.738, 3.869, 4.788], [7.738, 7.738, 4.788], [7.738, 0.0, 4.788], [3.985, 5.796, 6.168], [3.931, 9.69, 6.168], [3.72, 1.933, 6.159], [7.846, 5.797, 6.168], [7.803, 9.69, 6.169], [7.585, 1.933, 6.164], [1.754, 1.95, 7.524], [5.618, 1.958, 7.535], [5.874, 9.72, 7.541], [2.067, 5.796, 7.54], [2.009, 9.703, 7.545], [5.937, 5.809, 7.56], [2.214, 7.75, 8.883], [6.089, 7.783, 8.887], [1.894, 3.854, 8.944], [5.728, 3.867, 8.96], [1.774, 0.04, 8.978], [5.594, 0.047, 8.992], [4.169, 7.665, 10.21], [4.228, 4.976, 10.502], [0.357, 7.638, 10.434], [0.358, 4.763, 10.536], [4.33, 1.802, 10.542], [4.249, 10.334, 10.559], [0.472, 1.814, 10.605], [0.387, 10.527, 10.589], [2.449, 3.328, 11.304], [6.258, 3.307, 11.324], [6.275, 0.36, 11.37], [6.258, 9.072, 11.519], [2.449, 0.345, 11.363], [6.242, 6.207, 11.546], [2.263, 9.089, 11.589], [2.27, 6.206, 11.591], [4.308, 4.721, 13.068], [4.303, 1.847, 13.074], [4.3, 7.65, 13.084], [0.461, 1.847, 13.081], [0.436, 4.714, 13.087], [4.32, 10.573, 13.09], [0.425, 10.574, 13.113], [0.409, 7.653, 13.12], [2.369, 9.092, 14.457], [2.374, 0.377, 14.461], [2.372, 6.21, 14.45], [2.372, 3.313, 14.459], [6.232, 3.303, 14.455], [6.224, 6.184, 14.454], [6.237, 0.409, 14.462], [6.221, 9.096, 14.461], [0.439, 1.85, 15.843], [4.3, 1.848, 15.843], [0.439, 4.738, 15.85], [4.301, 4.731, 15.856], [0.43, 7.65, 15.873], [4.311, 7.65, 15.864], [0.433, 10.564, 15.861], [4.307, 10.571, 15.863], [6.245, 3.297, 17.314], [2.366, 3.297, 17.323], [6.235, 6.192, 17.317], [2.373, 6.195, 17.316], [6.234, 9.109, 17.331], [2.374, 9.107, 17.319], [6.244, 0.403, 17.317], [2.363, 0.402, 17.318], [4.308, 4.742, 18.722], [0.435, 4.756, 18.722], [4.304, 7.647, 18.711], [0.436, 7.647, 18.712], [4.304, 10.566, 18.716], [0.436, 10.549, 18.717], [4.307, 1.852, 18.721], [0.432, 1.853, 18.724], [6.243, 3.297, 20.109], [2.376, 3.296, 20.121], [6.239, 6.192, 20.104], [2.371, 6.177, 20.106], [6.242, 9.106, 20.129], [2.371, 9.108, 20.104], [6.244, 0.409, 20.105], [2.366, 0.422, 20.107], [4.321, 4.748, 21.585], [0.417, 4.75, 21.58], [4.29, 7.65, 21.562], [0.435, 7.642, 21.579], [4.292, 10.561, 21.563], [0.435, 10.564, 21.582], [4.32, 1.844, 21.585], [0.418, 1.853, 21.582]]}}, {"contact_face": "(010)", "contact_strains_percent": [2.7, 1.6], "area_angstrom2": 74.9, "formula": "Al45Nb19P43Pt42", "electron_barrier_eV": 0.88, "hole_barrier_eV": 1.38, "interface_energy_J_per_m2": 1.15, "rough_electron_barriers_at_the_semiconductors_upper_and_lower_faces_from_the_field_in_its_middle_eV": [1.01, 0.74], "k_mesh": [4, 4, 1], "largest_force_eV_per_angstrom": 0.035, "relaxation_settled": true, "thickest_mixed_layer_angstrom": 2.0, "contact_atoms": 61, "contact_atoms_over_3.6_angstrom_from_the_semiconductors": 32, "structure_from_the_learned_potential": {"lattice_angstrom": [[3.869, 7.738, 0.0], [-7.738, 3.869, 0.0], [-4.831, -0.439, 36.733]], "species": ["Nb", "Nb", "Pt", "Pt", "Nb", "Pt", "Pt", "Pt", "Pt", "Al", "Al", "Al", "Pt", "Al", "Pt", "Nb", "Al", "Pt", "Pt", "P", "Pt", "P", "P", "P", "Al", "Al", "Al", "Al", "Al", "P", "P", "P", "P", "P", "Al", "Al", "Al", "Al", "Al", "P", "P", "P", "P", "P", "Al", "Al", "Al", "Al", "Al", "P", "P", "P", "P", "P", "Al", "Al", "Al", "Al", "Al", "P", "P", "P", "P", "P", "Al", "Al", "Al", "Al", "Al", "P", "P", "P", "P", "P", "Al", "Al", "Al", "Al", "Al", "P", "P", "P", "P", "P", "Al", "Al", "Al", "Al", "Al", "P", "P", "P", "P", "P", "Al", "Al", "Al", "Al", "Pt", "Al", "P", "P", "P", "P", "Pt", "Pt", "Pt", "Pt", "Nb", "Pt", "Pt", "Nb", "Nb", "Pt", "Pt", "Pt", "Nb", "Pt", "Nb", "Nb", "Pt", "Pt", "Nb", "Nb", "Nb", "Pt", "Pt", "Pt", "Pt", "Pt", "Pt", "Nb", "Nb", "Nb", "Pt", "Pt", "Pt", "Pt", "Pt", "Pt", "Nb", "Nb", "Nb", "Pt", "Pt", "Pt", "Pt", "Pt", "Pt"], "cartesian_positions_angstrom": [[1.661, 8.125, -14.153], [-0.883, 3.086, -14.169], [-4.78, 8.31, -14.056], [-3.514, 4.35, -13.968], [0.442, 5.637, -13.968], [-3.456, 10.864, -13.978], [-6.185, 5.653, -13.919], [-0.796, 9.501, -13.822], [-2.025, 6.899, -13.76], [-4.243, 6.435, -12.64], [-2.859, 8.913, -12.546], [-0.307, 0.887, -12.115], [-2.458, 2.4, -12.102], [-2.017, 4.962, -12.031], [2.23, 6.462, -11.902], [-5.126, 3.625, -11.838], [-0.055, 7.628, -11.773], [-6.298, 6.11, -11.036], [0.03, 5.221, -10.789], [-3.423, 10.35, -10.602], [-4.197, 8.068, -10.634], [-0.688, 2.956, -10.517], [-3.87, 5.65, -10.297], [-0.159, 9.567, -10.254], [1.822, 5.779, -9.184], [-1.644, 5.721, -9.026], [-2.12, 2.042, -8.837], [-2.03, 9.649, -8.822], [-5.732, 5.802, -8.707], [1.962, 7.704, -7.675], [-1.922, 7.654, -7.576], [1.958, 3.951, -7.525], [-1.972, 3.933, -7.46], [-5.815, 3.84, -7.44], [0.036, 7.73, -6.204], [-3.872, 3.881, -6.1], [-3.848, 7.727, -6.154], [-0.056, -0.003, -6.156], [0.005, 3.874, -6.144], [0.0, 9.673, -4.788], [-3.869, 5.804, -4.788], [-3.869, 9.673, -4.788], [0.0, 1.935, -4.788], [0.0, 5.804, -4.788], [1.935, 5.804, -3.42], [-1.935, 1.935, -3.42], [-1.935, 5.804, -3.42], [-1.935, 9.673, -3.42], [-5.804, 5.804, -3.42], [1.935, 7.738, -2.052], [-1.935, 3.869, -2.052], [-1.935, 7.738, -2.052], [-5.804, 3.869, -2.052], [1.935, 3.869, -2.052], [-3.869, 7.738, -0.684], [0.0, 0.0, -0.684], [0.0, 3.869, -0.684], [0.0, 7.738, -0.684], [-3.869, 3.869, -0.684], [-3.869, 9.673, 0.684], [0.0, 1.935, 0.684], [0.0, 5.804, 0.684], [-3.869, 1.935, 0.684], [-3.869, 5.804, 0.684], [-1.935, 5.804, 2.052], [-1.935, 9.673, 2.052], [-5.804, 5.804, 2.052], [1.935, 5.804, 2.052], [-1.935, 1.935, 2.052], [-1.935, 7.738, 3.42], [-5.804, 3.869, 3.42], [1.935, 3.869, 3.42], [1.935, 7.738, 3.42], [-1.935, 3.869, 3.42], [0.0, 3.869, 4.788], [0.0, 7.738, 4.788], [-3.869, 3.869, 4.788], [-3.869, 7.738, 4.788], [0.0, 0.0, 4.788], [-0.048, 5.821, 6.176], [-3.887, 1.919, 6.175], [-3.912, 5.797, 6.181], [-3.838, 9.674, 6.094], [0.067, 1.937, 6.182], [1.97, 5.793, 7.422], [-1.899, 1.921, 7.47], [-1.98, 9.655, 7.544], [-2.008, 5.855, 7.563], [-5.777, 5.745, 7.672], [-5.621, 7.81, 8.819], [-1.988, 3.857, 8.839], [2.147, 7.695, 8.816], [-2.067, 7.792, 8.994], [-5.876, 3.736, 9.034], [0.087, 7.699, 9.863], [0.091, 3.973, 9.909], [-3.85, 3.545, 10.245], [-3.878, 11.313, 10.626], [2.292, 5.264, 10.84], [-3.11, 8.131, 11.259], [-0.379, 5.904, 11.306], [0.126, 2.167, 11.354], [0.602, 9.22, 11.585], [-4.313, 5.363, 11.751], [-2.349, 6.011, 12.81], [-3.786, 10.005, 12.825], [-6.302, 4.716, 12.898], [-3.809, 3.39, 12.942], [1.272, 7.025, 12.968], [-4.939, 7.245, 12.969], [-1.257, 8.577, 12.994], [0.173, 4.343, 13.042], [-1.348, 1.864, 13.175], [-1.839, 3.919, 14.894], [2.017, 5.2, 14.901], [-0.538, 6.47, 14.918], [-1.904, 10.421, 14.93], [3.258, 7.78, 14.951], [-3.12, 7.846, 14.945], [-4.398, 5.264, 14.963], [0.655, 9.046, 15.013], [0.722, 2.597, 15.024], [0.084, 4.578, 16.866], [-1.226, 1.995, 16.889], [1.368, 7.141, 16.903], [-5.046, 7.146, 16.908], [-6.344, 4.546, 16.906], [-3.779, 9.721, 16.894], [-2.52, 5.883, 16.877], [-3.823, 3.309, 16.884], [-1.268, 8.454, 16.924], [-4.444, 5.213, 18.824], [-1.862, 10.387, 18.83], [-3.164, 7.797, 18.828], [-1.811, 3.911, 18.815], [0.759, 9.079, 18.847], [-0.526, 6.481, 18.837], [0.684, 2.652, 18.843], [3.26, 7.824, 18.84], [1.978, 5.225, 18.85], [-1.212, 1.992, 20.815], [1.346, 7.144, 20.789], [0.111, 4.566, 20.798], [-6.366, 4.578, 20.801], [-3.794, 9.733, 20.784], [-5.095, 7.12, 20.814], [-3.798, 3.315, 20.76], [-1.243, 8.458, 20.749], [-2.526, 5.872, 20.726]]}, "structure_relaxed_in_r2scan": {"lattice_angstrom": [[3.869, 7.738, 0.0], [-7.738, 3.869, 0.0], [-4.817, -0.438, 36.654]], "species": ["Nb", "Nb", "Pt", "Pt", "Nb", "Pt", "Pt", "Pt", "Pt", "Al", "Al", "Al", "Pt", "Al", "Pt", "Nb", "Al", "Pt", "Pt", "P", "Pt", "P", "P", "P", "Al", "Al", "Al", "Al", "Al", "P", "P", "P", "P", "P", "Al", "Al", "Al", "Al", "Al", "P", "P", "P", "P", "P", "Al", "Al", "Al", "Al", "Al", "P", "P", "P", "P", "P", "Al", "Al", "Al", "Al", "Al", "P", "P", "P", "P", "P", "Al", "Al", "Al", "Al", "Al", "P", "P", "P", "P", "P", "Al", "Al", "Al", "Al", "Al", "P", "P", "P", "P", "P", "Al", "Al", "Al", "Al", "Al", "P", "P", "P", "P", "P", "Al", "Al", "Al", "Al", "Pt", "Al", "P", "P", "P", "P", "Pt", "Pt", "Pt", "Pt", "Nb", "Pt", "Pt", "Nb", "Nb", "Pt", "Pt", "Pt", "Nb", "Pt", "Nb", "Nb", "Pt", "Pt", "Nb", "Nb", "Nb", "Pt", "Pt", "Pt", "Pt", "Pt", "Pt", "Nb", "Nb", "Nb", "Pt", "Pt", "Pt", "Pt", "Pt", "Pt", "Nb", "Nb", "Nb", "Pt", "Pt", "Pt", "Pt", "Pt", "Pt"], "cartesian_positions_angstrom": [[1.658, 8.138, -14.153], [-0.845, 3.113, -14.089], [-4.775, 8.318, -14.035], [-3.544, 4.334, -13.931], [0.444, 5.629, -13.916], [-3.464, 10.85, -13.976], [-6.204, 5.628, -13.892], [-0.793, 9.48, -13.787], [-2.007, 6.916, -13.688], [-4.263, 6.429, -12.633], [-2.872, 8.938, -12.515], [-0.275, 0.822, -12.093], [-2.414, 2.386, -12.086], [-2.054, 4.969, -12.01], [2.229, 6.44, -11.882], [-5.103, 3.648, -11.781], [-0.077, 7.616, -11.772], [-6.314, 6.106, -11.051], [0.025, 5.196, -10.804], [-3.426, 10.318, -10.562], [-4.221, 8.038, -10.621], [-0.685, 2.951, -10.531], [-3.862, 5.645, -10.26], [-0.158, 9.508, -10.253], [1.795, 5.772, -9.192], [-1.638, 5.745, -9.037], [-2.104, 2.037, -8.839], [-2.001, 9.651, -8.799], [-5.744, 5.803, -8.729], [1.963, 7.696, -7.681], [-1.919, 7.656, -7.564], [1.955, 3.951, -7.533], [-1.973, 3.94, -7.472], [-5.818, 3.85, -7.444], [0.036, 7.734, -6.204], [-3.872, 3.884, -6.108], [-3.85, 7.729, -6.163], [-0.052, -0.006, -6.161], [0.001, 3.873, -6.154], [0.0, 9.673, -4.788], [-3.869, 5.804, -4.788], [-3.869, 9.673, -4.788], [0.0, 1.935, -4.788], [0.0, 5.804, -4.788], [1.935, 5.804, -3.42], [-1.935, 1.935, -3.42], [-1.935, 5.804, -3.42], [-1.935, 9.673, -3.42], [-5.804, 5.804, -3.42], [1.935, 7.738, -2.052], [-1.935, 3.869, -2.052], [-1.935, 7.738, -2.052], [-5.804, 3.869, -2.052], [1.935, 3.869, -2.052], [-3.869, 7.738, -0.684], [0.0, 0.0, -0.684], [0.0, 3.869, -0.684], [0.0, 7.738, -0.684], [-3.869, 3.869, -0.684], [-3.869, 9.673, 0.684], [0.0, 1.935, 0.684], [0.0, 5.804, 0.684], [-3.869, 1.935, 0.684], [-3.869, 5.804, 0.684], [-1.935, 5.804, 2.052], [-1.935, 9.673, 2.052], [-5.804, 5.804, 2.052], [1.935, 5.804, 2.052], [-1.935, 1.935, 2.052], [-1.935, 7.738, 3.42], [-5.804, 3.869, 3.42], [1.935, 3.869, 3.42], [1.935, 7.738, 3.42], [-1.935, 3.869, 3.42], [0.0, 3.869, 4.788], [0.0, 7.738, 4.788], [-3.869, 3.869, 4.788], [-3.869, 7.738, 4.788], [0.0, 0.0, 4.788], [-0.06, 5.82, 6.172], [-3.894, 1.922, 6.171], [-3.909, 5.795, 6.18], [-3.839, 9.674, 6.095], [0.06, 1.936, 6.175], [1.958, 5.779, 7.41], [-1.907, 1.92, 7.467], [-1.982, 9.657, 7.553], [-2.012, 5.851, 7.58], [-5.785, 5.745, 7.661], [-5.631, 7.803, 8.811], [-2.003, 3.843, 8.853], [2.13, 7.69, 8.789], [-2.06, 7.796, 9.006], [-5.875, 3.746, 9.039], [0.095, 7.704, 9.864], [0.087, 3.95, 9.91], [-3.868, 3.585, 10.272], [-3.912, 11.306, 10.575], [2.311, 5.176, 10.859], [-3.082, 8.148, 11.279], [-0.378, 5.886, 11.264], [0.118, 2.132, 11.356], [0.592, 9.232, 11.571], [-4.272, 5.297, 11.878], [-2.299, 6.018, 12.826], [-3.802, 10.064, 12.769], [-6.313, 4.705, 12.953], [-3.818, 3.314, 13.029], [1.259, 7.022, 12.948], [-4.908, 7.25, 12.976], [-1.249, 8.569, 13.033], [0.247, 4.408, 13.076], [-1.351, 1.885, 13.225], [-1.813, 3.942, 14.869], [2.042, 5.24, 14.9], [-0.487, 6.48, 14.937], [-1.91, 10.406, 14.936], [3.246, 7.786, 14.934], [-3.129, 7.83, 14.967], [-4.402, 5.268, 14.972], [0.67, 9.01, 15.034], [0.714, 2.624, 15.036], [0.09, 4.568, 16.871], [-1.227, 2.008, 16.887], [1.394, 7.13, 16.937], [-5.02, 7.156, 16.881], [-6.344, 4.536, 16.876], [-3.77, 9.732, 16.9], [-2.511, 5.896, 16.88], [-3.803, 3.326, 16.866], [-1.277, 8.436, 16.908], [-4.448, 5.207, 18.789], [-1.855, 10.41, 18.813], [-3.16, 7.801, 18.815], [-1.797, 3.907, 18.814], [0.768, 9.077, 18.829], [-0.506, 6.474, 18.838], [0.701, 2.648, 18.813], [3.284, 7.829, 18.838], [1.997, 5.213, 18.853], [-1.191, 1.997, 20.777], [1.362, 7.146, 20.756], [0.117, 4.543, 20.767], [-6.338, 4.592, 20.805], [-3.761, 9.733, 20.775], [-5.094, 7.108, 20.779], [-3.807, 3.322, 20.744], [-1.249, 8.482, 20.715], [-2.542, 5.882, 20.696]]}}], "notes_on_the_results": {"notes": ["the chemical potentials given are in the middle of the range that the two crystals allow; the search could add or remove atoms at those, as if from a reservoir, and the interface energy includes what that gained; had the two crystals been their only source, with pure elements left over, the same cells would give about 1.8 J/m², or less if those elements reacted in turn", "in all of its cells the two crystals have mixed, so the interface isn't abrupt: the barrier there is that of the mixed layer found, and not of the contact's own crystal and face, and the interface energy includes the heat of that reaction, as far as this thin cell and short search let it go"]}, "run_times": ["structure search with the learned potential PET-MAD, 6 runs (92 to 192 atoms): 499 to 1,108 s each on 16 vCPUs (AMD EPYC).", "r²SCAN relaxation in our DFT code, 2 runs (149 to 192 atoms): 221 to 407 s each on 16 vCPUs (AMD EPYC).", "r²SCAN single point in our DFT code (192 atoms): 769 s on 16 vCPUs (AMD EPYC).", "r²SCAN single point in our DFT code (149 atoms): 247 s on 16 vCPUs (AMD EPYC)."]}